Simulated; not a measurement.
{"formula": "Tl3VS4", "space_group": "I-43m", "property": "Bader charges", "method": {"name": "r²SCAN+rVV10, with Bader's analysis of the density", "program": "our DFT code", "known_error": "In our tests on over 100 crystals, our DFT code's and VASP's mean charges of an element differed by 0.01 e in the median, and by about 0.3 e at most, in perchlorates, where our DFT code's match a calculation with all the electrons."}, "notes": ["A Bader charge is not an oxidation state: in a salt it's usually smaller, and in an alloy it also counts how the atoms share the space.", "Our own script averages the atoms' charges, and gives any maximum of the density on a bond between two like atoms of a non-metal or metalloid to those atoms.", "The values leave out spin–orbit coupling.", "The remaining notes are on the crystal's structure and ground state.", "The gap in r²SCAN+rVV10 is typically 20 to 30% too narrow, by our tests."], "structure": {"cell": {"a": 7.503}, "sites": [["Tl", "6b", 0, 0.5, 0.5], ["V", "2a", 0, 0, 0], ["S", "8c", 0.1657, 0.1657, 0.1657]], "relaxed_in": "r²SCAN+rVV10", "starting_structure": "a measured one from the Crystallography Open Database"}, "values": {"mean_charges_e": {"Tl": 0.62, "V": 1.59, "S": -0.86}, "mean_basin_volumes_Å3": {"Tl": 28.3, "V": 9.8, "S": 29.1}}, "ground_state": {"method": "r²SCAN+rVV10", "program": "our DFT code", "energy_above_hull_meV_per_atom": 0, "magnetic_order": "none"}, "run_times": {"this_property": ["Our DFT code, r²SCAN+rVV10 single point with Bader charges (8 atoms, 6×6×6 k-mesh): 17 s on 4 vCPUs (AMD EPYC)."]}}